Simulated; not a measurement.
{"formula": "MgTe2O5", "space_group": "Pbcn", "property": "point defect", "of": {"defect": "interstitial Mg"}, "method": {"name": "HSE06 supercell at one k-point, with the atoms held where r²SCAN left them after a search in PBEsol, and corrected for its size", "program": "VASP 6.6.1, with our DFT code for the band gap and the permittivities, and pydefect 0.10.1 for the correction"}, "notes": ["Charges from +2 to 0 were calculated, in a supercell of 128 atoms whose images lie 12.9 Å apart. There, at one mean-value k-point, away from Γ, VASP relaxed seven defect structures with PBEsol, and then, with r²SCAN, the best at each charge that the defect held. A relaxation stops, often at its first step in the second functional, once it is predicted to gain under 4 meV more in the first or 8 meV in the second, and that gain is counted. One that runs out of steps may have up to 50 meV left. The size correction (after Kumagai and Oba) uses a static permittivity of 8 to 21 by axis.", "Only its likeliest places were calculated, so a lower one may have been missed. Only the nearest neighbours are listed, so longer bonds may be left out.", "The remaining notes are on the crystal's structure and ground state.", "The gap in r²SCAN is typically 20 to 30% too narrow, by our tests."], "caution": "Some of these results are doubtful; see the notes after them.", "values": {"host_band_gap_eV": 3.37, "stable_charges": [2, 0], "further_charges_may_be_stable": true, "transition_levels": [{"charges": "+2/0", "above_valence_band_eV": 2.05, "below_conduction_band_eV": 1.32}]}, "structure": {"cell": {"a": 7.291, "b": 10.697, "c": 5.988}, "sites": [["Mg", "4c", 0, 0.0574, 0.25], ["Te", "8d", 0.1347, 0.3455, 0.009], ["O", "4c", 0, 0.4372, 0.25], ["O", "8d", 0.1485, 0.066, 0.5504], ["O", "8d", 0.1897, 0.2051, 0.1832]], "relaxed_in": "r²SCAN", "starting_structure": "a measured one from the Crystallography Open Database"}, "ground_state": {"method": "r²SCAN", "program": "our DFT code", "energy_above_hull_meV_per_atom": 10, "magnetic_order": "none"}, "notes_on_the_results": {"notes": ["VASP then ran HSE06 on three of the defect's structures and on the perfect cell, with the atoms held. Those are the states that were stable in r²SCAN or might become so, and the hybrid hasn't tested any other charge. The valence-band top is the perfect cell's highest level, moved by r²SCAN's step from its k-point to the true top, and the gap of 3.4 eV is HSE06's by our DFT code. These values leave out spin–orbit coupling, which narrows the ground state's gap by 0.05 eV.", "As the Fermi level rises through the gap, the defect's charge goes from +2 to 0. (+2/0) lies 2.05 eV above the valence-band top and 1.32 eV below the conduction-band bottom. It takes more than one electron at once (negative U), and there the charge +1 lies 0.38 eV higher. No negative state was found to be stable in the gap.", "Counting from the valence-band top, the study from r²SCAN's energies, in the same gap, has (+2/0) at 1.94 eV.", "At a charge of +2, it has 5 O at 1.93 to 2.26 Å. At a charge of 0, it has 5 O at 1.99 to 2.08 Å, and 2 O atoms have moved 0.7 to 0.8 Å off their sites.", "No run was made at a negative charge, since the search stops where PBEsol shows no level of the defect's own for more electrons, so such a state isn't ruled out.", "HSE06 often makes so wide a gap too narrow, by a few tenths of an eV or, in the widest, by over 2 eV, so levels may lie further from one edge or both than is given, and one just inside the true gap may be missed."], "on_the_method": {"known_error": "This sort of defect wasn't checked systematically, but donors' levels deeper than 0.1 eV were 0.3 eV from measured ones on average, and anion vacancies' 0.5 eV."}}, "run_times": {"this_property": ["Our DFT code, r²SCAN single point (32 atoms, 24 k-points): 17 s on 4 vCPUs (AMD EPYC).", "Our DFT code, HSE06 single point with band energies (32 atoms, 24 k-points, bands at 1 k-point): 3.0 min on 16 vCPUs (AMD EPYC).", "Our DFT code, r²SCAN single point with band energies (32 atoms, 54 k-points, bands at 4 k-points): 11 s on 16 vCPUs (AMD EPYC).", "Our DFT code, r²SCAN DFPT Γ-point phonons, permittivity and Born charges with their ground state (32 atoms, 36 k-points, further k-points of its own for the field's response): 3.0 min on 16 vCPUs (Intel Xeon).", "pydefect, finite-size charge corrections, 9 runs: 2 to 3 s each on 4 vCPUs, summing to 24 s.", "Its runs, timed or not, include those on the perfect crystal, and the semilocal search for the defect's structures."]}}